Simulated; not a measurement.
{"material": "Al0.67Sc0.33N with Ca on 6.25% of the cation sites and compensating vacancies on 2.08% of the N sites, stress-free", "wanted": "its permittivity, stiffness and piezoelectric constants", "series": ["Wurtzites with 3 Ca on cation sites and 1 anion vacancy, in a cell of 48 formula units, stress-free: the host changes", "Al0.67Sc0.33N with 3 X on cation sites and 1 anion vacancy, in a cell of 48 formula units, stress-free: the element X changes", "Al0.67Sc0.33N with 3n Ca on cation sites and n anion vacancies, in a cell of 48 formula units, stress-free: the number n changes"], "method": "Plane-wave PAW DFT in our DFT code, at 0 K, in a neutral periodic cell of 48 formula units, Al29Sc16Ca3N47, with a smooth cutoff centred at 570 eV (510 in HSE06). Structures were searched with the learned potential PET-MAD, and relaxed on the forces of r²SCAN+rVV10. The cations are in one fixed quasi-random arrangement. Vacancies and guest anions are on the lowest sites that a search of the stress-free phase found. The cell's a and c are relaxed, and it keeps its hexagonal shape. Values in r²SCAN, PBEsol, LDA and HSE06 are each relaxed again in that functional, on its own lattice. Gaps are between the last filled and the first empty level on four k-points that include Γ, after a search for lower electronic states. Optical permittivities and Born charges are by perturbation theory, on k-points that our DFT code refines. The ions' harmonic response, the stiffness and the Berry phases are by finite differences on the k-point (¼, ¼, ¼), and in HSE06 on those four points.", "definitions": "Permittivities are relative and at fixed strain, stiffnesses are at fixed field, and piezoelectric constants are the proper ones. All are those of one domain, with no part from moving walls, hopping defects or a change of phase. Axis 3 is c, from a cation to the anion that it bonds along c, and the tensors are averaged about it. d33f = e33/C33 and e31f = e31 − e33·C13/C33 are a clamped film's, kt² = e33²/(e33² + ε₀·ε33·C33), and the sound speed is the longitudinal one at open circuit. The effective polar frequency is that at which one vibration with all the Born charges' strength would give the ions' part of the permittivity. The shifts are means along axis 3, for a field or a strain along it, and linearity is tested only there. Coordinations are Hoppe's effective ones.", "known_errors": ["Mean errors of r²SCAN+rVV10 against measurements at room temperature, with marks that were set beforehand: undoped wurtzites' stiffness, 5% on 15 values (mark 10%); undoped wurtzites' piezoelectric constants, 17% on 6 values (mark 20%); undoped wurtzites' static permittivity, 8% on 5 values (mark 15%); AlScN's stiffness, 5% on 14 values (mark 10%) and 8% on 6 changes with doping (mark 50%); AlScN's piezoelectric constants e, 10% on 11 values (mark 20%) and 22% on 2 changes with doping (mark 50%); AlScN's piezoelectric constants d, 13% on 7 values (mark 30%); d33 in wurtzite alloys other than AlScN, 57% on 4 values (mark 30%), which misses; their gain in d33, 37% on 6 changes with doping (mark 50%); AlN alloys' coupling, 36% on 7 values (mark 30%) and 65% on 2 changes with doping (mark 50%), which misses; AlN alloys' sound speed, 6% on 5 values (mark 7%) and 20% on 3 changes with doping (mark 50%); AlN alloys' static permittivity, 19% on 8 values (mark 20%); wurtzites' optical permittivity, 12% on 11 values (mark 10%) and 37% on 5 changes with doping (mark 50%), which misses.", "For AlN and its alloys alone, the sizes were off by these amounts: static permittivity −35 to +15% (9 values); constants e −13 to +24% (14 values); constants d −22 to +28% (9 values); coupling −4 to +94% (7 values); stiffness −16 to +14% (19 values); optical permittivity −6 to −3% (3 values).", "Most alloys' measured values are films' or resonators', and laboratories differ by up to about half, so that error may not all be the method's. Strained films, GaN's piezoelectric constants and hosts other than AlN, GaN and ZnO weren't checked against measurements.", "Against denser k-meshes, in three alloys, the semilocal permittivities, stiffnesses and e33 moved by 0.2% at most, and the shears' e by under 2%.", "In 8 polar cells VASP, along our DFT code's patterns of shifts, differed on average by 12.6% in the ions' part of ε33, 1.2% in e33 and 0.3% in C33.", "In 12 nitride alloys, the standard deviation between two or three quasi-random arrangements was 0 to 8% in e33, 1 to 12% in d33f and 0 to 5% in ε33."], "phases": {"wurtzite": {"static_permittivity_33": {"r²SCAN+rVV10": 13.95, "r²SCAN": 14.06, "PBEsol": 15.05, "LDA": 14.72, "HSE06": 13.87}, "static_permittivity_11": {"r²SCAN+rVV10": 10.09, "r²SCAN": 10.1, "PBEsol": 10.74, "LDA": 10.56, "HSE06": 9.84}, "optical_permittivity_33": {"r²SCAN+rVV10": 5.31, "r²SCAN": 5.28, "PBEsol": 5.84, "LDA": 5.79, "HSE06": 5.02}, "optical_permittivity_11": {"r²SCAN+rVV10": 5.1, "r²SCAN": 5.08, "PBEsol": 5.56, "LDA": 5.53, "HSE06": 4.82}, "e33_C_per_m2": {"r²SCAN+rVV10": 2.47, "r²SCAN": 2.43, "PBEsol": 2.64, "LDA": 2.72, "HSE06": 2.52}, "e31_C_per_m2": {"r²SCAN+rVV10": -0.61, "r²SCAN": -0.58, "PBEsol": -0.64, "LDA": -0.69, "HSE06": -0.6}, "e15_C_per_m2": {"r²SCAN+rVV10": -0.32, "r²SCAN": -0.31, "PBEsol": -0.33, "LDA": -0.35, "HSE06": -0.31}, "d33_pm_per_V": {"r²SCAN+rVV10": 22.7, "r²SCAN": 21.8, "PBEsol": 29.8, "LDA": 30.8, "HSE06": 23.6}, "d31_pm_per_V": {"r²SCAN+rVV10": -8.5, "r²SCAN": -8.0, "PBEsol": -11.2, "LDA": -11.7, "HSE06": -8.7}, "d15_pm_per_V": {"r²SCAN+rVV10": -3.5, "r²SCAN": -3.3, "PBEsol": -3.8, "LDA": -3.8, "HSE06": -3.2}, "d33f_pm_per_V": {"r²SCAN+rVV10": 12.32, "r²SCAN": 12.19, "PBEsol": 14.74, "LDA": 14.57, "HSE06": 12.85}, "e31f_C_per_m2": {"r²SCAN+rVV10": -2.12, "r²SCAN": -2.03, "PBEsol": -2.42, "LDA": -2.57, "HSE06": -2.15}, "thickness_coupling_kt2_percent": {"r²SCAN+rVV10": 19.8, "r²SCAN": 19.2, "PBEsol": 22.6, "LDA": 23.3, "HSE06": 20.9}, "C33_GPa": {"r²SCAN+rVV10": 201, "r²SCAN": 200, "PBEsol": 179, "LDA": 187, "HSE06": 196}, "C11_GPa": {"r²SCAN+rVV10": 261, "r²SCAN": 261, "PBEsol": 247, "LDA": 258, "HSE06": 264}, "C12_GPa": {"r²SCAN+rVV10": 136, "r²SCAN": 133, "PBEsol": 133, "LDA": 141, "HSE06": 134}, "C13_GPa": {"r²SCAN+rVV10": 122, "r²SCAN": 119, "PBEsol": 121, "LDA": 130, "HSE06": 121}, "C44_GPa": {"r²SCAN+rVV10": 93, "r²SCAN": 93, "PBEsol": 88, "LDA": 92, "HSE06": 96}, "sound_speed_along_c_km_per_s": {"r²SCAN+rVV10": 8.66, "r²SCAN": 8.63, "PBEsol": 8.32, "LDA": 8.44, "HSE06": 8.63}, "gap_eV": {"r²SCAN+rVV10": 2.72, "r²SCAN": 2.76, "PBEsol": 2.31, "LDA": 2.35, "HSE06": 3.47}, "lattice_constants_A": {"r²SCAN+rVV10": [3.316, 4.969], "r²SCAN": [3.32, 4.986], "PBEsol": [3.323, 4.945], "LDA": [3.298, 4.89], "HSE06": [3.319, 4.968]}, "what_explains_them_in_r²SCAN+rVV10": {"c_over_a": 1.498, "mean_u": 0.407, "least_and_most_buckling_of_a_column_A": [-0.08, 0.61], "volume_per_cation_site_A3": 23.66, "density_g_per_cm3": 3.334, "by_element": {"Al": {"coordination": 3.9, "bond_A": 1.906, "bader_charge_e": 2.49, "born_charge_11_33_e": [2.63, 2.75], "shift_against_N_pm_per_MV_per_cm": 0.29, "shift_against_N_pm_per_percent_of_strain": 1.03}, "Sc": {"coordination": 4.0, "bond_A": 2.089, "bader_charge_e": 1.87, "born_charge_11_33_e": [2.97, 3.21], "shift_against_N_pm_per_MV_per_cm": 0.51, "shift_against_N_pm_per_percent_of_strain": 2.15}, "Ca": {"coordination": 3.8, "bond_A": 2.298, "bader_charge_e": 1.43, "born_charge_11_33_e": [2.27, 2.26], "shift_against_N_pm_per_MV_per_cm": 0.57, "shift_against_N_pm_per_percent_of_strain": 1.98}, "N": {"coordination": 3.7, "bond_A": 1.957, "bader_charge_e": -2.26, "born_charge_11_33_e": [-2.78, -2.94]}}, "largest_shear_stress_that_the_held_shape_leaves_GPa": 1.3, "vacancies'_and_guest_anions'_sites": [{"what": "anion vacancy", "bonded_sites": ["Al", "Al", "Al", "Ca"], "nearest_dopant_A": 2.0}], "effective_polar_frequency_11_33_per_cm": [569, 457], "ions'_part_of_the_permittivity_33": {"linear": 8.64, "between fields of ±1 MV/cm": 8.64}, "with_the_ions_clamped": {"e33_C_per_m2": -0.41, "C33_GPa": 348}, "ions'_part_of_e33_C_per_m2": {"linear": 2.88, "between strains of ±0.5%": 2.88}}}}, "changes": {"from": "AlN with Sc on 33.3% of the cation sites, stress-free", "the wurtzite phase's static permittivity along c": {"r²SCAN+rVV10": 1.02, "r²SCAN": 1.17, "PBEsol": 1.14, "LDA": 0.96, "HSE06": 1.09, "methods_agree_on_the_sign": "yes"}, "the wurtzite phase's e33, in C/m²": {"r²SCAN+rVV10": -0.05, "r²SCAN": 0.02, "PBEsol": -0.05, "LDA": -0.13, "HSE06": -0.01, "methods_agree_on_the_sign": "no"}, "the wurtzite phase's d33 with its plane clamped, in pm/V": {"r²SCAN+rVV10": 0.26, "r²SCAN": 0.87, "PBEsol": 0.22, "LDA": -0.72, "HSE06": 0.68, "methods_agree_on_the_sign": "no"}, "the wurtzite phase's thickness coupling kt², in %": {"r²SCAN+rVV10": -1.2, "r²SCAN": -0.1, "PBEsol": -1.4, "LDA": -3.1, "HSE06": -0.5, "methods_agree_on_the_sign": "too close to tell"}, "the wurtzite phase's C33, in GPa": {"r²SCAN+rVV10": -8, "r²SCAN": -13, "PBEsol": -6, "LDA": 0, "HSE06": -12, "methods_agree_on_the_sign": "too close to tell"}}, "r²SCAN+rVV10_structure_of_the_wurtzite_phase": {"cell_A": [[9.949, 0.0, 0.0], [0.0, 11.488, 0.0], [0.0, 0.0, 9.938]], "fractional_positions": {"Al": "0.9970 0.0060 0.0056; 0.1606 0.2352 0.0092; 0.9958 0.1550 0.2575; 0.9928 0.0020 0.5026; 0.1510 0.2519 0.5092; 0.9935 0.1614 0.7571; 0.2108 0.3896 0.7898; 0.1591 0.9243 0.2527; 0.9896 0.4923 0.4402; 0.9913 0.6953 0.7242; 0.1615 0.9269 0.7536; 0.3320 0.1682 0.2680; 0.5061 0.4081 0.2689; 0.5094 0.2444 0.5027; 0.3413 0.4938 0.0185; 0.4970 0.7587 0.0020; 0.5065 0.9213 0.2597; 0.5105 0.7526 0.5030; 0.4982 0.9151 0.7460; 0.8385 0.2364 0.0079; 0.6642 0.1588 0.2595; 0.6694 0.9980 0.5068; 0.8312 0.2394 0.5061; 0.6737 0.1615 0.7511; 0.8261 0.9249 0.2526; 0.6755 0.5050 0.5086; 0.8192 0.7561 0.5192; 0.6635 0.6815 0.7525; 0.8343 0.9320 0.7492", "Sc": "0.1680 0.3995 0.2427; 0.0043 0.5010 0.0207; 0.1596 0.7522 0.9785; 0.1693 0.7528 0.5133; 0.3249 0.9994 0.0103; 0.4953 0.2494 0.9992; 0.3318 0.9961 0.4804; 0.3313 0.1598 0.7319; 0.5057 0.4143 0.7267; 0.3358 0.6747 0.2343; 0.3278 0.4953 0.4863; 0.3416 0.6633 0.7536; 0.6640 0.9990 0.9926; 0.8197 0.4007 0.2369; 0.8333 0.7604 0.9777; 0.6643 0.6715 0.2416", "Ca": "0.9922 0.6982 0.2778; 0.8674 0.4166 0.7355; 0.6646 0.5006 0.9762", "N": "0.9949 0.9984 0.1984; 0.1635 0.2228 0.1990; 0.9966 0.1632 0.4484; 0.1476 0.4059 0.4495; 0.0017 0.0033 0.6924; 0.1437 0.2594 0.7025; 0.0007 0.1634 0.9487; 0.1784 0.4040 0.9734; 0.9950 0.5035 0.2383; 0.1736 0.7734 0.1854; 0.9846 0.6488 0.5206; 0.1436 0.9183 0.4415; 0.1644 0.7639 0.7205; 0.9923 0.6475 0.9040; 0.1499 0.9293 0.9415; 0.3348 0.0042 0.2326; 0.4981 0.2452 0.2187; 0.3273 0.1828 0.4645; 0.5162 0.4097 0.4669; 0.3300 0.9847 0.6924; 0.5151 0.2354 0.6928; 0.3185 0.1671 0.9422; 0.4697 0.4111 0.9294; 0.3467 0.4872 0.2143; 0.4993 0.7717 0.1906; 0.3463 0.6755 0.4549; 0.5180 0.9113 0.4488; 0.3121 0.4915 0.6947; 0.5089 0.7583 0.6911; 0.3424 0.6559 0.9699; 0.4864 0.9112 0.9355; 0.6617 0.0030 0.2048; 0.8304 0.2215 0.2003; 0.6677 0.1593 0.4502; 0.8309 0.4077 0.4678; 0.6638 0.9990 0.7010; 0.8345 0.2251 0.6927; 0.6760 0.1723 0.9413; 0.8567 0.3949 0.9843; 0.6507 0.4930 0.2105; 0.8189 0.7753 0.1823; 0.6721 0.6688 0.4560; 0.8327 0.9157 0.4500; 0.6711 0.5229 0.7019; 0.8244 0.7706 0.7071; 0.6523 0.6929 0.9401; 0.8459 0.9357 0.9353"}}, "run_times": ["one phase's search with PET-MAD, and its r²SCAN+rVV10 relaxations in our DFT code, 2 runs (95 atoms): 304 to 719 s each on 8 vCPUs (AMD EPYC).", "r²SCAN+rVV10 relaxations and responses to fields and strains, for 1 phase, in our DFT code (95 atoms): 757 s on 16 vCPUs (AMD EPYC).", "the phases relaxed again in r²SCAN, in our DFT code, with steps from PET-MAD (95 atoms): 36 s on 8 vCPUs (AMD EPYC).", "r²SCAN relaxations and responses to fields and strains, for 1 phase, in our DFT code (95 atoms): 367 s on 16 vCPUs (AMD EPYC).", "the phases relaxed again in PBEsol, in our DFT code, with steps from PET-MAD (95 atoms): 35 s on 8 vCPUs (AMD EPYC).", "PBEsol relaxations and responses to fields and strains, for 1 phase, in our DFT code (95 atoms): 326 s on 16 vCPUs (AMD EPYC).", "the phases relaxed again in LDA, in our DFT code, with steps from PET-MAD (95 atoms): 35 s on 8 vCPUs (AMD EPYC).", "LDA relaxations and responses to fields and strains, for 1 phase, in our DFT code (95 atoms): 287 s on 16 vCPUs (AMD EPYC).", "HSE06 relaxations and responses to fields and strains, for 1 phase, in our DFT code (95 atoms): 147 s on one H200."]}